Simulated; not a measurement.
{"formula": "TlVAsI6", "space_group": "P312", "property": "magnetic ground state among collinear orders", "method": {"name": "r²SCAN+U+rVV10 (U = 1 eV on V)", "program": "dft", "known_error": "On oxides and halides with a U in our tests, it told rightly whether a magnet has a net moment or is an antiferromagnet in 158 of 184, missed measured ordered moments by 0.3 μB on average, and gave an order to 10 of 11 that really have none. Its competing phases and elements may have used any of our builds. Put on one zero, their energies agreed within 0.13 meV per atom in nine of ten, but about one magnetic run in fifty ended in another state."}, "notes": ["The moments are spins alone, and a site's is that within a sphere whose radius is about 0.4 of its atom's shortest bond.", "The values with spin–orbit coupling rest on a further run, with no atom moved and the spins started along c. All the others leave it out.", "In our tests on five chlorides and bromides, the gap in r²SCAN with a U was up to 1.5 eV too narrow.", "With spin–orbit coupling a gap in r²SCAN+U+rVV10 is usually too narrow, so it needn't be nearer the real one than the gap without."], "caution": "Some of these results are doubtful; see the notes after them.", "structure": {"cell": {"a": 7.361, "c": 7.405}, "sites": [["Tl", "1a", 0, 0, 0], ["V", "1d", "1/3", "2/3", 0.5], ["As", "1f", "2/3", "1/3", 0.5], ["I", "6l", 0.0021, 0.3688, 0.7229]], "relaxed_in": "r²SCAN+U+rVV10 (U = 1 eV on V)", "starting_structure": "a calculated one from the Alexandria database"}, "values": {"magnetic_order": "antiferromagnetic", "kind_of_order_is_decided_in_this_method": true, "net_moment_μB_per_formula_unit": 0.0, "site_moments_μB": {"V": [2.66, -2.66]}, "with_spin_orbit": {"sizes_of_spin_moments_μB": {"V": 2.66}}, "without_it_on_the_same_k_points": {"sizes_of_spin_moments_μB": {"V": 2.66}}, "list_of_orders": [{"order": "the ground state's order (spins opposed in 2/3 of the V–V pairs at 7.36 Å and all at 7.41 Å)", "energy_meV_per_magnetic_atom": -1.7}, {"order": "spins opposed in 2/3 of the V–V pairs at 7.36 Å and none at 7.41 Å", "energy_meV_per_magnetic_atom": -1.4}, {"order": "spins opposed in none of the V–V pairs at 7.36 Å and all at 7.41 Å", "energy_meV_per_magnetic_atom": -0.2}, {"order": "parallel spins", "energy_meV_per_magnetic_atom": 0}]}, "ground_state": {"method": "r²SCAN+U+rVV10", "program": "dft", "energy_above_hull_meV_per_atom": 49}, "notes_on_the_results": {"notes": ["By their coarse meshes of k-points, the list's energies can be several meV off.", "Spins are opposed in 2/3 of the V–V pairs at 7.36 Å and in all at 7.41 Å. The spins form alternating (101) layers, 4.8 Å apart. With its spins parallel, the net moment is 3.00 μB per formula unit, which counts the spin outside the spheres too. The spins lie 7.4 Å or more apart and hardly couple, so they would be paramagnetic at all but the lowest temperatures.", "This is the lowest state found from five collinear starts. The list's distances and energies, per V, are from rougher runs with fewer k-points, on the structure relaxed from parallel spins. With the full k-points, and relaxed only where that promised a gain, this state lies 1.7 meV per V below parallel spins. Relaxing this order promised next to no gain, so its structure is the one to which the parallel start relaxed. The list leaves out the state without moments, which lies at +2916.", "The ground state's band edges weren't searched for again with spin–orbit coupling, so its gap with that may be too wide."]}}